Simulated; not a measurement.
{"formula": "LiRaRhF6", "space_group": "P312", "property": "spin–orbit splittings at the band edges", "method": {"name": "r²SCAN with spin–orbit coupling", "program": "dft", "known_error": "In our tests on 11 semiconductors with no atom heavier than tellurium, r²SCAN's split-off energies were typically 5% under the measured ones (in Carrier and Wei, arXiv:cond-mat/0403409), while its gaps are usually too narrow, and its spin splittings have had only one test against measurement (Sakano et al., arXiv:1205.3005)."}, "notes": ["The bands, and so the gap, were made self-consistent with spin–orbit coupling, with no atom moved.", "Coordinates of k are in the reciprocal axes of the conventional cell.", "The remaining notes are on the crystal's structure and ground state.", "Nearly all the compounds of Ra from which the hull is built are copies of like elements' compounds, so a missing competing phase is likelier than usual.", "In our tests on compounds of Rh, Ir, Pd, Pt or Au with oxygen or a halogen, the gap in r²SCAN was typically 30 to 50% narrower than HSE06's, which may itself be too wide.", "With spin–orbit coupling a gap in r²SCAN is usually too narrow, so it needn't be nearer the real one than the gap without."], "structure": {"cell": {"a": 5.327, "c": 5.818}, "sites": [["Li", "1a", 0, 0, 0], ["Ra", "1d", "1/3", "2/3", 0.5], ["Rh", "1e", "2/3", "1/3", 0], ["F", "6l", 0.344, 0.0425, 0.8076]], "relaxed_in": "r²SCAN", "starting_structure": "a guess, made by putting other elements into another crystal's structure, with its cell estimated from like compounds, by learned potentials and a fit to DFT's volumes"}, "values": {"r²SCAN_gap_without_the_coupling_eV": 2.69, "r²SCAN_gap_with_the_coupling_eV": 2.57, "valence_top_at": "near k = (0.33, 0.33, 0.35)", "conduction_bottom_at": "near k = (0.33, 0.33, 0.1)", "valence_spin_splitting_meV": 68, "conduction_spin_splitting_meV": 28}, "ground_state": {"method": "r²SCAN", "program": "dft", "energy_above_hull_meV_per_atom": 0, "magnetic_order": "none"}, "notes_on_the_results": {"notes": ["Without the coupling, neither edge is a threefold level that lies clear of the other bands, so no split-off energy is given.", "Spins at the valence edge: the band's two branches lie 68 meV apart, with their spins along [0 0 1]. The edge is a valley away from the k-points at which time reversal makes them meet, so it has no linear coefficient. Of such points the band comes nearest to the edge at L, 49 meV lower, near which its branches part by 2αk, with α of 0.15 eV Å roughly along [0 1 0], 0.07 along [2 1 0], and next to nothing at right angles to both.", "Spins at the conduction edge: the band's two branches lie 28 meV apart, with their spins along [0 0 1]. The edge is a valley away from the k-points at which time reversal makes them meet, so it has no linear coefficient. Of such points the band comes nearest to the edge at L, 27 meV higher, near which its branches part by 2αk, with α of 0.09 eV Å along [0 3 2], under 0.05 roughly along [0 2 −3], and next to nothing at right angles to both."]}, "run_times": {"this_property": ["r²SCAN+SOC single point with band energies (9 atoms, 81 k-points, with a search for the band edges over many further k-points): 77 s on 16 vCPUs (Intel Xeon)."]}}